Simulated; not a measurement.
{"series": "Loss of Et from AlEtZ2 as a radical, in the gas", "what_changes": "the ligand Z, which stays", "about": "These values are gathered from the members' own records, and the series may have further members that aren't given here. A pair of members is compared in the methods that have both. The methods disagree on it if two put it in opposite orders, each by more than any stated margin, and it's otherwise too close to tell if one is within that margin. Signs are counted likewise. A percentage is null where the mean size is within the margin. Agreement between methods doesn't show that they're right.", "quantities": [{"quantity": "the reaction's enthalpy at 298 K, in kJ/mol", "methods_and_checks": ["Single points, in Gaussian bases, on PBE0-D3(BJ) structures, with shared vibrational and spin–orbit terms. CCSD(T) is in a triple-zeta basis, with MP2's correction to quadruple zeta. A member may never have been made. The check that follows covers only the members that are marked as within it. On 36 measured main-group bond enthalpies (nearly all to H, halogens or alkyls, and none of them to Ga or In), ωB97M-V is off by a mean of 10 kJ/mol (3.1%), and passes the marks that were set beforehand."], "members": [{"member": "AlH2Et (Z = H)", "ωB97M-V": 327.7, "PBE0-D3(BJ)": 303.3, "r²SCAN-D4": 290.0, "ωB97M(2)": 325.3, "CCSD(T)": 318.7}, {"member": "AlMe2Et (Z = Me)", "ωB97M-V": 330.5, "PBE0-D3(BJ)": 304.3, "r²SCAN-D4": 291.5, "ωB97M(2)": 327.4, "CCSD(T)": 321.8}, {"member": "AlEt3 (Z = Et)", "ωB97M-V": 328.9, "PBE0-D3(BJ)": 302.2, "r²SCAN-D4": 290.0, "ωB97M(2)": 325.6, "CCSD(T)": 320.1}, {"member": "AlEtCl2 (Z = Cl)", "ωB97M-V": 334.4, "PBE0-D3(BJ)": 310.8, "r²SCAN-D4": 296.3, "ωB97M(2)": 330.8, "CCSD(T)": 327.1}], "agreement": {"margin": 4.0, "all methods": {"on_each_member's_sign": {"agree": 4, "disagree": 0}, "on_each_pair's_order": {"agree": 2, "disagree": 0, "too_close_to_tell": 4}}, "PBE0-D3(BJ) against ωB97M-V": {"on_each_member's_sign": {"agree": 4, "disagree": 0}, "on_each_pair's_order": {"agree": 2, "disagree": 0, "too_close_to_tell": 4}, "mean_difference": -25.2, "mean_absolute_difference_as_percent_of_the_mean_size": 7.6, "mean_absolute_difference_in_changes_between_members_as_percent_of_their_mean_size": null}, "r²SCAN-D4 against ωB97M-V": {"on_each_member's_sign": {"agree": 4, "disagree": 0}, "on_each_pair's_order": {"agree": 2, "disagree": 0, "too_close_to_tell": 4}, "mean_difference": -38.4, "mean_absolute_difference_as_percent_of_the_mean_size": 11.6, "mean_absolute_difference_in_changes_between_members_as_percent_of_their_mean_size": null}, "ωB97M(2) against ωB97M-V": {"on_each_member's_sign": {"agree": 4, "disagree": 0}, "on_each_pair's_order": {"agree": 2, "disagree": 0, "too_close_to_tell": 4}, "mean_difference": -3.1, "mean_absolute_difference_as_percent_of_the_mean_size": 0.9, "mean_absolute_difference_in_changes_between_members_as_percent_of_their_mean_size": null}, "CCSD(T) against ωB97M-V": {"on_each_member's_sign": {"agree": 4, "disagree": 0}, "on_each_pair's_order": {"agree": 2, "disagree": 0, "too_close_to_tell": 4}, "mean_difference": -8.45, "mean_absolute_difference_as_percent_of_the_mean_size": 2.6, "mean_absolute_difference_in_changes_between_members_as_percent_of_their_mean_size": null}}}, {"quantity": "the length of the bond that breaks, in Å", "methods_and_checks": ["Relaxed in PBE0-D3(BJ), in the DFT code. On 33 measured gas-phase bond lengths, PBE0-D3(BJ) is off by a mean of 0.009 Å (0.5%), and passes the marks that were set beforehand."], "members": [{"member": "AlH2Et (Z = H)", "PBE0-D3(BJ)": 1.957}, {"member": "AlMe2Et (Z = Me)", "PBE0-D3(BJ)": 1.965}, {"member": "AlEt3 (Z = Et)", "PBE0-D3(BJ)": 1.967}, {"member": "AlEtCl2 (Z = Cl)", "PBE0-D3(BJ)": 1.938}]}]}